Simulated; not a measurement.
{"formula": "Y3FeSi3", "space_group": "C2/m", "property": "altermagnetism and spin splitting", "method": {"name": "r²SCAN", "program": "dft", "known_error": "Its classing of a given order agreed with a second analysis for all 137 antiferromagnets in our tests, so it is as sure as the calculated order and structure."}, "notes": ["In the calculated order, spins are opposed in half of the Fe–Fe pairs at 3.20 Å and in all at 4.20 Å. The real crystal's pattern can be another.", "The remaining notes are on the crystal's structure and ground state.", "r²SCAN puts the magnetic metals Cr, Fe and Co too low in energy beside many of their compounds, so one that has been made can seem unstable, most of all where that element is among its competing phases.", "r²SCAN can give a metal moments that are too large, or that the real one lacks, and can choose the wrong order."], "caution": "The crystal's structure or ground state is in some doubt; see the notes after the results.", "structure": {"cell": {"a": 10.549, "b": 4.2, "c": 13.608, "beta": 110.87}, "sites": [["Y", "4i", 0.0253, 0, 0.3787], ["Y", "4i", 0.1021, 0, 0.9212], ["Y", "4i", 0.2471, 0, 0.2273], ["Fe", "4i", 0.2553, 0, 0.59], ["Si", "4i", 0.359, 0, 0.4565], ["Si", "4i", 0.3877, 0, 0.9245], ["Si", "4i", 0.4499, 0, 0.7628]], "relaxed_in": "r²SCAN", "starting_structure": "a calculated one from the Alexandria database"}, "values": {"is_altermagnet": false, "largest_spin_moment_within_a_sphere_μB": 2.39}, "ground_state": {"method": "r²SCAN", "program": "dft", "energy_above_hull_meV_per_atom": 18, "magnetic_order": "antiferromagnetic"}, "notes_on_the_results": {"notes": ["It isn't an altermagnet, since a translation takes one spin's atoms to the other's, which makes the two spins' bands the same at every k-point. None of the orders that were searched is one.", "The remaining notes are on the crystal's structure and ground state.", "In its magnetic order, a distortion shifts atoms by up to 0.02 Å, which is averaged out in the structure that is given."]}}